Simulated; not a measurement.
{"formula": "InSnO2F", "space_group": "P4mm", "property": "piezoelectric response", "method": {"name": "r²SCAN+rVV10, from the Berry phases and stresses of strained cells, the Born charges and the vibrations at Γ, at 0 K, with the response to a field in r²SCAN", "program": "dft", "known_error": "In our tests of r²SCAN on three crystals like wurtzite, d₃₃ was 2 to 20% from the measured one, and a soft crystal's coefficients, or those whose electrons' and atoms' parts largely cancel, can be much further off."}, "notes": ["The coefficients are the independent ones of one domain, in Voigt's notation, with x along a and y in the plane of a and b. e is for a held strain, and d for a free crystal. Both change sign in the inverted crystal.", "The values leave out spin–orbit coupling.", "The remaining notes are on the crystal's structure and ground state.", "The gap of an oxide of Zn, Cd, In or tetravalent Sn in r²SCAN+rVV10 is often half the real one."], "values": {"largest_longitudinal_e_C_per_m2": 0.67, "largest_longitudinal_d_pC_per_N": 20.8, "largest_shear_d_pC_per_N": 50.7, "size_of_hydrostatic_d_pC_per_N": 4.6, "largest_longitudinal_g_mV_m_per_N": 233, "largest_thickness_coupling_k2_percent": 6.0, "largest_shear_thickness_coupling_k2_percent": 14.2, "largest_clamped_film_e31f_C_per_m2": 1.15, "largest_harvesting_figure_GPa": 16.6, "e_C_per_m2": {"e15": 0.63, "e31": 0.69, "e33": -0.52}, "d_pC_per_N": {"d15": 50.7, "d31": 8.1, "d33": -20.8}, "elastic_constants_GPa": {"C11": 141, "C12": 69.9, "C13": 49.1, "C33": 63.4, "C44": 12.5, "C66": 82.1}}, "structure": {"cell": {"a": 3.966, "c": 4.829}, "sites": [["In", "1a", 0, 0, 0], ["Sn", "1b", 0.5, 0.5, 0.3931], ["O", "2c", 0.5, 0, 0.1491], ["F", "1a", 0, 0, 0.5771]], "relaxed_in": "r²SCAN+rVV10", "starting_structure": "a calculated one from the Open Quantum Materials Database"}, "ground_state": {"method": "r²SCAN+rVV10", "program": "dft", "energy_above_hull_meV_per_atom": 100, "magnetic_order": "none"}, "notes_on_the_results": {"notes": ["The longitudinal e is largest in size along any direction 59° from c, at +0.67 C/m². Of that, +0.43 comes from the electrons with the atoms held, and +0.24 from the atoms' shifts, to which the vibration at 145 cm⁻¹ (60% F and 31% In, by kinetic energy) gives +0.60.", "A plate's most nearly longitudinal thickness vibration has a coupling k² of up to 6.0%, with the plate's normal along c. Along it, the static permittivity with the cell held is 7.6, and the stiffness against stretching is 63 GPa. A shear thickness vibration's k² is up to 14.2%, with the normal along (x, y, z) = (0.35, 0.00, 0.94). Its motion is along (x, y, z) = (0.90, 0.00, −0.44), with an e of 0.55 C/m² in size and a stiffness at zero field of 17.7 GPa. The static permittivity along that normal is 11.7.", "In a film that its substrate holds in the plane, the transverse coefficient e₃₁,f, which is the charge on its faces for a stretch in the plane, is up to 1.15 C/m² in size, with the film's normal along (x, y, z) = (0.17, 0.17, 0.97). With that normal, e₃₁,f is +1.15 C/m² for a stretch along (x, y, z) = (0.71, −0.71, 0.00), against +0.29 for one across that. Of the +1.15, −0.30 comes from the electrons with the atoms held, and +1.45 from the atoms' shifts, to which the vibration at 362 cm⁻¹ (70% O, 13% F and 11% In, by kinetic energy) gives +1.22. The harvesting figure e₃₁,f²/ε is up to 16.6 GPa, with the normal along c, where e₃₁,f is 1.09 C/m² in size and the film's relative permittivity is 8.1.", "In size, the largest longitudinal d is 20.8 pC/N, along c. The largest voltage coefficient g of a plate with electrodes on its faces, which is d over the free crystal's permittivity, both along its normal, is 233 mV m/N, along c. The largest shear coefficient of any cut is 50.7 pC/N in size, with the field along any direction normal to c, and the shear in a plane that contains the field. The hydrostatic coefficient, which is the polarisation that an equal pressure on all sides gives, is 4.6 pC/N in size. For a field along the polar axis, in whichever sense gives the larger result, the least of the three principal strain coefficients is −8.1 pC/N."]}, "run_times": {"this_property": ["r²SCAN+rVV10 finite-difference Γ-point phonons with their ground state (5 atoms, 192 k-points): 28 s on 16 vCPUs (Intel Xeon).", "r²SCAN DFPT permittivity and Born charges with their ground state (5 atoms, 192 k-points, further k-points of its own for the field's response): 58 s on 4 vCPUs (Intel Xeon).", "r²SCAN+rVV10 single point with Berry-phase polarisation, 5 runs (5 atoms, 245 k-points): 7 to 34 s each on 4 vCPUs (Intel Xeon), summing to 72 s.", "Together these used 16 vCPU-minutes."]}}